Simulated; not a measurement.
{"formula": "YPt2Zn3", "space_group": "P6/mmm", "property": "optical response and colour of a metal", "method": {"name": "r²SCAN", "program": "dft", "known_error": "In our tests on 21 metals, its reflectance near 633 nm missed the measured one by 4 percentage points in the median, but by 19 to 28 in copper, TiN and AuAl₂, and in an earlier test by 38 in VN."}, "notes": ["The spectrum is that of independent particles, without local fields or spin–orbit coupling. The free electrons' damping isn't calculated, but taken as 0.1 eV. The transitions between bands are smeared by 0.1 eV, and their lifetimes, which would smooth peaks and dips, are left out.", "A reflectance is a flat surface's at normal incidence, and the colour is that of its mirror reflection in daylight. They and ε are means over polarisations. The film is free-standing and has that mean ε, and the sunlight is AM1.5G. The sphere is far smaller than the wavelength, and a value for a range is a mean over photon energy. The dip is the lowest clear local minimum from 390 to 750 nm, and its place is only rough.", "The lowest plasmon is taken as the first energy at which ε₁ rises through zero with an ε₂ under 2, or under 5 if that zero is sharp. The strongest peak of energy loss can lie far higher."], "structure": {"cell": {"a": 5.264, "c": 4.252}, "sites": [["Y", "1a", 0, 0, 0], ["Pt", "2c", "1/3", "2/3", 0], ["Zn", "3g", 0.5, 0, 0.5]], "relaxed_in": "r²SCAN", "starting_structure": "a calculated one from the Open Quantum Materials Database"}, "values": {"unscreened_plasma_energy_of_free_electrons_eV": 6.36, "least_unscreened_plasma_energy_over_polarisations_eV": 5.16, "polarisation_of_plasmon_and_onset": "along c", "lowest_plasmon_eV": 7.43, "interband_onset_eV": null, "reflectance_percent": {"450 nm": 45, "550 nm": 55, "633 nm": 69, "650 nm": 71}, "permittivity_at_633_nm": {"ε1": -10, "ε2": 7.4}, "dip_in_reflectance": {"wavelength_nm": 400, "reflectance_percent": 33}, "interband_ε2": {"0.5 eV": 52, "0.75 eV": 26, "1 eV": 23, "1.25 eV": 23, "1.5 eV": 14, "2 eV": 6.6, "3 eV": 6.6, "5 eV": 9.1}, "plasmonic_quality_−ε1/ε2_at_633_nm": 1.4, "colour_CIELAB": {"L*": 80, "a*": 6, "b*": 13, "C*": 14}, "sunlight_absorbed_by_an_opaque_piece_percent": 32, "daylight_through_a_10_nm_film_percent": 49, "width_of_hyperbolic_range_eV": 0.0, "absorption_of_a_small_sphere_in_water_um2_per_um3": {"400 to 700 nm": 29, "700 to 1350 nm": 3.9}, "mean_interband_ε2_from_800_to_2500_nm": 25}, "ground_state": {"method": "r²SCAN", "program": "dft", "energy_above_hull_meV_per_atom": 0, "magnetic_order": "none"}, "notes_on_the_results": {"notes": ["The free electrons' plasma energy is 6.36 eV (5.2 across c and 8.2 along c). The plasmon is given for light polarised along c, where the crystal conducts best. That polarisation's ε₁ first rises through zero at 3.05 eV, but with an ε₂ of 4.7 that is too damped to count as a plasmon. With such a loss a zero counts only if its width is under a fifth of its energy, and this one's width is 0.66 eV. The lowest zero that is sharp, or has little loss, is the plasmon at 7.43 eV. By axis, the lowest plasmons are: none under 8 eV (a zero at 2.37 eV is too damped) across c and 7.43 eV (a zero at 3.05 eV is too damped) along c.", "Up to 8 eV, the mean ε₂ of the transitions between bands has a local peak of 9.1 at 4.2 eV. For light polarised along c, the ε₂ of the transitions between bands is already over 1 at 0.3 eV, the lowest energy that is looked at, so no onset is given. A clear window, in which it stays under 1 just above the plasmon, is looked for only where the plasmon lies under 5 eV.", "At 633 nm, by axis, ε is −6.4 + 8.5i across c and −17 + 5.1i along c. Depending on the polarisation, it reflects 60% across c and 88% along c, a contrast of 28 points.", "Between 0.5 and 5 eV, a small sphere of it in water absorbs with its most prominent peak at 2.92 eV, where its cross-section for each volume is 43 μm² per μm³ and ε is −2.2 + 3.8i for the polarisation that absorbs most. By 5 eV that cross-section has risen further, to 56. The sphere's plasmon needs ε₁ near −3.5 and a small ε₂.", "From 6.48 eV to 7.42 eV, ε₁ is negative for one polarisation and positive for another, and that is the widest of several such stretches. But to count as hyperbolic it has to be larger in size than ε₂ in both, and no such range is 0.05 eV wide. Within that stretch it comes nearest at 7.04 eV, where ε is 1.0 + 4.7i across c and −0.66 + 2.8i along c."]}, "run_times": {"this_property": ["r²SCAN single point with independent-particle optics (6 atoms, 640 k-points, 46 empty bands): 6.9 min on 4 vCPUs (AMD EPYC)."]}}